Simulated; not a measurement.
{"formula": "Pd8AlSb2", "space_group": "C2/m", "property": "optical response and colour of a metal", "method": {"name": "r²SCAN", "program": "dft", "known_error": "In our tests on 21 metals, its reflectance near 633 nm missed the measured one by 4 percentage points in the median, but by 19 to 28 in copper, TiN and AuAl₂, and in an earlier test by 38 in VN."}, "notes": ["The spectrum is that of independent particles, without local fields or spin–orbit coupling. The free electrons' damping isn't calculated, but taken as 0.1 eV. The transitions between bands are smeared by 0.1 eV, and their lifetimes, which would smooth peaks and dips, are left out.", "A reflectance is a flat surface's at normal incidence, and the colour is that of its mirror reflection in daylight. They and ε are means over polarisations. The film is free-standing and has that mean ε, and the sunlight is AM1.5G. The sphere is far smaller than the wavelength, and a value for a range is a mean over photon energy.", "The lowest plasmon is taken as the first energy at which ε₁ rises through zero with an ε₂ under 2, or under 5 if that zero is sharp."], "structure": {"cell": {"a": 14.222, "b": 4.252, "c": 6.45, "beta": 113.35}, "sites": [["Pd", "4i", 0.0892, 0, 0.4333], ["Pd", "4i", 0.1669, 0, 0.9365], ["Pd", "4i", 0.3185, 0, 0.7417], ["Pd", "4i", 0.4736, 0, 0.1948], ["Al", "2a", 0, 0, 0], ["Sb", "4i", 0.3223, 0, 0.3304]], "relaxed_in": "r²SCAN", "starting_structure": "a calculated one from the Alexandria database"}, "values": {"unscreened_plasma_energy_of_free_electrons_eV": 4.47, "least_unscreened_plasma_energy_over_polarisations_eV": 3.67, "polarisation_of_plasmon_and_onset": "in the direction in which the crystal conducts best", "lowest_plasmon_eV": null, "interband_onset_eV": null, "reflectance_percent": {"450 nm": 50, "550 nm": 58, "633 nm": 60, "650 nm": 59}, "permittivity_at_633_nm": {"ε1": -5.6, "ε2": 20}, "interband_ε2": {"0.5 eV": 92, "0.75 eV": 50, "1 eV": 27, "1.25 eV": 25, "1.5 eV": 20, "2 eV": 19, "3 eV": 9.4, "5 eV": 6.3}, "plasmonic_quality_−ε1/ε2_at_633_nm": 0.29, "colour_CIELAB": {"L*": 81, "a*": -1, "b*": 7, "C*": 7}, "sunlight_absorbed_by_an_opaque_piece_percent": 38, "daylight_through_a_10_nm_film_percent": 28, "width_of_hyperbolic_range_eV": 0.0, "absorption_of_a_small_sphere_in_water_um2_per_um3": {"400 to 700 nm": 21, "700 to 1350 nm": 5.7}, "mean_interband_ε2_from_800_to_2500_nm": 38}, "ground_state": {"method": "r²SCAN", "program": "dft", "energy_above_hull_meV_per_atom": 41, "magnetic_order": "none"}, "notes_on_the_results": {"notes": ["The free electrons' plasma energy is 4.47 eV (5.1 along b, 4.5 at 6° from c and 3.7 nearly perpendicular to the bc plane). The plasmon is given for light polarised in the direction in which the crystal conducts best. That polarisation's ε₁ first rises through zero at 3.74 eV, but with an ε₂ of 7.5 that is too damped to count as a plasmon. That polarisation has no plasmon up to 24 eV.", "For light polarised in the direction in which the crystal conducts best, the ε₂ of the transitions between bands is already over 1 at 0.3 eV, the lowest energy that is looked at, so no onset is given.", "At 633 nm, depending on the polarisation, the reflectance runs from 57 to 62%, a contrast of 5 points.", "The absorption of a small sphere of it in water has no strong, clear peak between 0.5 and 5 eV, but rises to 64 μm² per μm³ by 5 eV. The sphere's plasmon needs ε₁ near −3.5 and a small ε₂.", "From 4.66 eV to 5.93 eV, ε₁ is negative for one polarisation and positive for another, and that is the widest of several such stretches. But to count as hyperbolic it has to be larger in size than ε₂ in both, and no such range is 0.05 eV wide. Within that stretch it comes nearest at 4.87 eV, where ε is −0.34 + 6.7i along b and 0.31 + 6.0i nearly perpendicular to the bc plane."]}, "run_times": {"this_property": ["r²SCAN single point with independent-particle optics (11 atoms, 360 k-points, 180-point k-mesh for the optics, 185 bands, k·p interpolation between the k-points): 89 s on 16 vCPUs (Intel Xeon)."]}}